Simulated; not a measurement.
{"formula": "Sr2Co12P7", "space_group": "P-6", "property": "Bader charges", "method": {"name": "r²SCAN, with Bader's analysis of the density", "program": "our DFT code", "known_error": "In our tests on over 100 crystals, our DFT code's and VASP's mean charges of an element differed by 0.01 e in the median, and by about 0.3 e at most, in perchlorates, where our DFT code's match a calculation with all the electrons."}, "notes": ["Sites are numbered by element in the order of the structure's list, and are given only where an element's atoms differ by 0.05 e or more.", "A Bader charge is not an oxidation state: in a salt it's usually smaller, and in an alloy it also counts how the atoms share the space.", "Our own script averages the atoms' charges, and gives any maximum of the density on a bond between two like atoms of a non-metal or metalloid to those atoms.", "Electrons between the atoms, as in an electride, count as an atom's unless the density has a maximum there.", "The remaining notes are on the crystal's structure and ground state.", "r²SCAN puts the magnetic metals Cr, Fe and Co too low in energy beside many of their compounds, so one that has been made can seem unstable, most of all where that element is among its competing phases.", "r²SCAN can give a metal moments that are too large, or that the real one lacks, and can choose the wrong order."], "values": {"mean_charges_e": {"Sr": 1.28, "Co": 0.17, "P": -0.66}, "charges_of_unlike_sites_e": {"Co1": 0.15, "Co2": 0.07, "Co3": 0.07, "Co4": 0.4, "P1": -0.46, "P2": -0.67, "P3": -0.72}, "mean_basin_volumes_Å3": {"Sr": 14.5, "Co": 10.7, "P": 14.5}}, "structure": {"cell": {"a": 9.048, "c": 3.652}, "sites": [["Sr", "1a", 0, 0, 0], ["Sr", "1d", "1/3", "2/3", 0.5], ["Co", "3j", 0.0903, 0.3891, 0], ["Co", "3j", 0.3969, 0.2158, 0], ["Co", "3k", 0.0478, 0.7604, 0.5], ["Co", "3k", 0.5522, 0.1301, 0.5], ["P", "1e", "2/3", "1/3", 0], ["P", "3j", 0.0739, 0.6364, 0], ["P", "3k", 0.2711, 0.0425, 0.5]], "relaxed_in": "r²SCAN", "starting_structure": "a guess, made by putting other elements into another crystal's structure, and relaxing or resizing it with learned potentials"}, "ground_state": {"method": "r²SCAN", "program": "our DFT code", "energy_above_hull_meV_per_atom": 66, "magnetic_order": "ferromagnetic"}, "run_times": {"this_property": ["Our DFT code, r²SCAN single point with Bader charges (21 atoms, 504 k-points, spin-polarised): 3.9 min on 16 vCPUs (Intel Xeon)."]}}